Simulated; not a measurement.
{"property": "capture of carriers at a defect's level", "host": "monoclinic ZrO₂", "formula": "ZrO2", "space_group": "P2_1/c", "defect": "an interstitial N", "symbol": "N_i", "level": "(+3/+2)", "series": ["Capture at the levels of N_i in monoclinic ZrO₂", "Capture at the (+3/+2) level of N_i in monoclinic ZrO₂, alone and with a neighbouring defect", "Capture at the (+3/+2) level of interstitials in monoclinic ZrO₂", "Capture at the (+3/+2) level of interstitial N, in several hosts"], "method": "Every value is calculated by DFT, and not measured, in our plane-wave PAW DFT code. Each is under its method's name: the screened hybrid HSE06; DD-r²SCAN, which is r²SCAN with a share of 1/ε∞ = 0.206 of unscreened exact exchange; the middle-range hybrid HISS; or plain r²SCAN, whose gap is too narrow. The cell has 144 sites, on r²SCAN's lattice, with one mean-value k-point and smooth cutoffs centred on 510 eV (HSE06 and HISS) and 540 eV (DD-r²SCAN and r²SCAN). Each charge's start came from a search of many sites, shapes and spins in r²SCAN and HSE06. HSE06 relaxed those starts. To find two states that a downhill path joins, one charge's structure is then given the other charge and relaxed. Each method relaxed both states at those spins, and followed each along the line through the minima, with closed shells kept unpolarised. Lower electronic states were searched for at both minima's structures, and not at the other points. The points take a looser SCF tolerance than the default, which moved a test's energy by under 0.2 meV. Where the carrier leaves its orbital on the defect, the difference of the two curves is extended as a straight line. Levels have Kumagai and Oba's correction (Phys. Rev. B 89, 195205), and count from that method's own band edges. The ions beyond the cell are added, as a second vibration that a point charge displaces, to the relaxation energies, Huang–Rhys factors, light, barriers and cross-sections. Cross-sections follow Alkauskas, Yan and Van de Walle (Phys. Rev. B 90, 075202), on each method's anharmonic curves. All take HSE06's electron–phonon coupling with the bands within 26 meV of the edge, uncorrected for the cell's charge, and a point charge's Sommerfeld factor at HSE06's harmonic mean mass. That analysis is by our own code. There is no spin–orbit coupling, dispersion term, vibrational entropy or narrowing of the gap by vibrations.", "lab_check": {"result": "This kind missed most of the marks that were set before it was compared with measurements. Only its levels passed. The figures are HSE06's, mostly for Si, Ge and GaN, and no gate oxide or silicon nitride was checked.", "levels": "Passed in HSE06 and DD-r²SCAN, and missed in the other two. 55 of 57 were found, and missed by 0.13 eV on average (10% of the gap), and by up to 0.67. DD-r²SCAN's missed by 0.13, HISS's by 0.18 and r²SCAN's by 0.28. Differences within a host missed by 0.14 eV, which is 90% of their mean size, though those over 0.2 eV had the right sign in 93% of pairs. The only three in oxides (Ga₂O₃ and ZnO) were all about 0.4 eV too shallow (34 to 71% of their depth). HSE06's gaps of GaN and AlN are 8% too narrow, and the other hybrids' 5 to 16% too wide. Oxides' gaps may be further off.", "relaxation_energies": "Missed. 20 were too large by 0.17 eV on average (53% of the measured mean), as an offset and not a factor, and the other hybrids' were larger still. In GaN about 0.07 eV of that comes from how the measured ones are defined. Changes within a host were good to 28%, and those over 0.1 eV had the right sign in 96% of pairs. Ten phonon energies were 37% too low, largely as they leave out the ions beyond the cell.", "light": "Missed. All 16 energies were too low, by 0.45 eV on average (17%; DD-r²SCAN's missed by 12% and HISS's by 11%) and by up to 1.3 in ZnO, though changes over 0.2 eV within a host all had the right sign. Ten widths in GaN were within 11% on average, but their order was unreliable.", "cross_sections": "Missed badly. 30 of 44 got a value. The 16 that release under three times their relaxation energy were off by a median factor of 10, and by up to 10⁵. The other 14 were off by a median factor of about 6,000, and by up to 10¹⁰ or more, nearly all too low, as were all 7 at attractive centres.", "barriers": "Missed. The cross-sections' own had a value for only 11, which missed by 0.02 eV on average, or as much as their size. Of the 16 classical barriers on the curves, 8 were under 0.1 eV, and the rest were 0.12 to 2.3 eV. So a high barrier or a small cross-section here doesn't show that the real capture is slow."}, "known_error": "A random sample, of 69 levels of 25 defects, was repeated in HSE06 in a cell about twice as large, at one k-point. In gaps over 2 eV the levels moved by 0.3% of the gap on average, the relaxation energies by 1.5% of their mean and the barriers by 5% of theirs. In narrower gaps those were 1.3%, 7% and 27%, the last mostly in a few cases. Cross-sections typically moved under twofold, but at worst by over 10⁵ (in Ge). By the later, fuller set of those repeats, about one in nine distances between the minima, and one in seven Huang–Rhys factors, moved by 10% or more. Searching 26 crossings in all coordinates changed their barriers by about 20% of their mean, and lowered 5 by over 0.1 eV. In a small cell, VASP's HSE06 repeated 172 sums of the two relaxation energies to 0.3% of their mean in the wider gaps, and to 0.5% in the narrower. In one more it ended in another electronic state, and was 55% higher. A barrier that rests on an extended curve is rough. Searching 47 defects again, with three times the random moves, found a state that was over 0.1 eV lower at 5 of their 154 stable charges (3%), all in oxides.", "definitions": "Q is the mass-weighted distance along the straight line from the higher charge's minimum (x = 0) to the lower's (x = 1). A charge's relaxation energy is its energy at the other's structure above its own minimum. Its phonon energy is from the cell's curvature along Q about that minimum, and its Huang–Rhys factor counts the phonons in its relaxation. A barrier on the curves is the least classical energy at which the two states meet, with the carrier at its band's edge. Tunnelling or a crossing off the line can make a real activation energy far lower, and a repulsive centre's field adds to it. Marcus's is (released − λ)²/4λ, for the mean relaxation energy λ, where the two are within twofold. A capture is inverted if it releases more than the final charge's relaxation energy. Light's energies are vertical ones, between the level and that band's edge. They're given where they lie in the gap and both charges keep the carrier on the defect, and don't show that it glows. A width is at half height, for a Gaussian. It takes one vibration along the line for all those in the cell, and so is narrower than they would give wherever soft and stiff ones both take part. A cross-section is for direct capture by many phonons alone, into one final structure, and is the coefficient over √(3kT/m), with the density-of-states mass. It leaves out capture through excited or hydrogen-like states, other vibrations, Auger capture and light, so a real one can be far larger. The carrier is taken to be in its band, though many oxides trap holes by themselves. A host's atom between the sites, with an empty site beside it, has sometimes just swung aside by about 1 Å, with its bonds whole. A small v is a vacancy.", "notes_with_values_in_HSE06_unless_they_name_another_method": ["In this host HSE06 traps a hole with no defect, about 0.18 eV from its band's edge. So a defect binds one only by as much as its level is deeper than that."], "band_gap_eV": {"HSE06": 5.29, "DD-r²SCAN": 6.01, "HISS": 6.14, "r²SCAN": 4.15}, "level_above_valence_band_eV": {"HSE06": 1.2, "DD-r²SCAN": 1.38, "HISS": 1.54, "r²SCAN": 0.47}, "distance_between_the_minima_u½Å": {"HSE06": 2.08, "DD-r²SCAN": 2.05, "HISS": 2.09, "r²SCAN": 1.92}, "longest_move_of_an_atom_Å": {"HSE06": 0.14, "DD-r²SCAN": 0.15, "HISS": 0.14, "r²SCAN": 0.15}, "part_of_each_relaxation_energy_from_ions_beyond_the_cell_eV": 0.27, "states": [{"charge": 3, "net_spin_μB": 0, "structure_in_HSE06": "One N lies between the sites, with 2 O at 1.24 to 1.25 Å and 2 Zr at 2.48 to 2.70 Å.", "relaxation_energy_eV": {"HSE06": 1.27, "DD-r²SCAN": 1.31, "HISS": 1.44, "r²SCAN": 0.99}, "phonon_energy_meV": {"HSE06": 47, "DD-r²SCAN": 48, "HISS": 50, "r²SCAN": 44}, "Huang_Rhys_factor": {"HSE06": 25.0, "DD-r²SCAN": 25.0, "HISS": 27.0, "r²SCAN": 19.0}}, {"charge": 2, "net_spin_μB": 1, "structure_in_HSE06": "One N lies between the sites, with 2 O at 1.34 to 1.35 Å and 3 Zr at 2.41 to 2.93 Å.", "relaxation_energy_eV": {"HSE06": 1.37, "DD-r²SCAN": 1.41, "HISS": 1.5, "r²SCAN": 1.19}, "phonon_energy_meV": {"HSE06": 45, "DD-r²SCAN": 47, "HISS": 48, "r²SCAN": 45}, "Huang_Rhys_factor": {"HSE06": 27.0, "DD-r²SCAN": 28.0, "HISS": 29.0, "r²SCAN": 24.0}}], "electron_capture": {"reaction": "N_i(+3) + e⁻ → N_i(+2)", "centre": "attractive", "energy_released_eV": {"HSE06": 4.09, "DD-r²SCAN": 4.63, "HISS": 4.6, "r²SCAN": 3.69}, "barrier_rests_on_an_extended_curve_in": "DD-r²SCAN and r²SCAN", "Marcus's_barrier_eV": {"HSE06": 1.46, "DD-r²SCAN": 1.96, "HISS": 1.67, "r²SCAN": 1.55}, "emitted_light_eV": {"HSE06": 2.72, "DD-r²SCAN": 3.21, "HISS": 3.1, "r²SCAN": 2.5}, "its_width_at_0_K_eV": {"HSE06": 0.64, "DD-r²SCAN": 0.66, "HISS": 0.68, "r²SCAN": 0.61}, "absorbed_light_that_frees_the_carrier_eV": {"DD-r²SCAN": 5.93, "HISS": 6.04}, "doubts_on_the_cross_section": "An attractive centre often captures much faster through its hydrogen-like states.", "direct_multiphonon_cross_section_at_300_K_cm²": {"HSE06": "under 1e-24", "DD-r²SCAN": "under 1e-24", "HISS": "under 1e-24", "r²SCAN": 3.9e-24}, "in_HSE06": {"coupling_eV_per_u½Å": 0.025, "coupling_taken_at": "N_i(+2)", "Sommerfeld_factor_at_300_K": 29.0}}, "hole_capture": {"reaction": "N_i(+2) + h⁺ → N_i(+3)", "centre": "repulsive", "energy_released_eV": {"HSE06": 1.2, "DD-r²SCAN": 1.38, "HISS": 1.54, "r²SCAN": 0.47}, "barrier_on_the_curves_eV": {"HSE06": 0.0, "DD-r²SCAN": 0.0, "HISS": 0.0, "r²SCAN": 0.08}, "Marcus's_barrier_eV": {"HSE06": 0.0, "DD-r²SCAN": 0.0, "HISS": 0.0, "r²SCAN": 0.09}, "emitted_light_eV": {"DD-r²SCAN": 0.08, "HISS": 0.1}, "absorbed_light_that_frees_the_carrier_eV": {"HSE06": 2.57, "DD-r²SCAN": 2.8, "HISS": 3.04, "r²SCAN": 1.65}, "doubts_on_the_cross_section": "A point charge overstates the repulsion of so heavy or weakly screened a carrier.", "direct_multiphonon_cross_section_at_300_K_cm²": {"HSE06": 9.4e-20, "DD-r²SCAN": 9.5e-20, "HISS": 9.1e-20, "r²SCAN": 4.7e-21}, "its_range_among_the_hybrids_in_decades": 0.0, "in_HSE06": {"coupling_eV_per_u½Å": 0.015, "coupling_taken_at": "N_i(+3)", "Sommerfeld_factor_at_300_K": 2.9e-05, "coefficient_at_300_K_cm³_per_s": 6e-13, "cross_section_cm²": {"150 K": 4.4e-21, "450 K": 3.6e-19}, "its_activation_energy_near_300_K_eV": 0.1}}, "agreement_between_methods": {"the_level_lies": {"in the gap's lower half": "HSE06, DD-r²SCAN, HISS and r²SCAN"}, "the_lower_barrier_on_the_curves_is": {"the hole's": "HSE06, DD-r²SCAN, HISS and r²SCAN"}, "the_electron's_capture_is": {"inverted": "HSE06, DD-r²SCAN, HISS and r²SCAN"}, "the_hole's_capture_is": {"not inverted": "HSE06 and r²SCAN", "inverted": "DD-r²SCAN and HISS"}, "range_of_λ_among_the_hybrids_as_percent_of_its_mean": 11}, "atoms_in_HSE06": {"orbital_that_takes_the_carrier": "By Löwdin's projections at x = 0.5 and one k-point, which can make like atoms differ, it has 51% on N1 (mostly p), 18% on O1 (mostly p) and 15% on O2 (mostly p), and 1% on the half of the atoms that is furthest from the defect.", "bonds_and_near_distances_that_change_most_Å_from_+3_to_+2": ["Zr4–O1 2.660 → 2.461", "Zr3–O2 2.427 → 2.285", "Zr2–O1 2.340 → 2.235", "O1–N1 1.240 → 1.341", "O2–N1 1.253 → 1.350", "Zr2–N1 2.698 → 2.610"], "columns": "atom | place at x = 0, in Å from the defect's middle | move to x = 1, in Å | moments at x = 0 and 1, in μB | Bader charges likewise", "nearest_atoms": ["N1 | 0.00 0.00 0.00 | -0.03 0.00 0.00 | 0.00 0.58 | 0.58 0.22", "O1 | 0.30 0.88 -0.82 | -0.01 -0.01 -0.14 | 0.00 0.16 | -0.71 -0.87", "O2 | 0.63 -1.06 -0.20 | -0.03 -0.11 -0.03 | 0.00 0.13 | -0.74 -0.88", "O3 | -2.06 -1.15 0.67 | -0.03 -0.01 0.01 | 0.00 0.02 | -1.37 -1.37", "Zr1 | -1.31 0.40 2.07 | 0.03 -0.01 -0.05 | 0.00 0.00 | 2.74 2.74", "O4 | -0.20 2.04 1.44 | -0.01 0.03 -0.01 | 0.00 0.01 | -1.32 -1.32", "O5 | 0.41 -0.74 2.39 | -0.01 -0.03 0.02 | 0.00 0.01 | -1.33 -1.32", "Zr2 | 2.44 0.00 -1.14 | -0.10 0.00 0.06 | 0.00 0.01 | 2.67 2.70", "O6 | -1.52 -1.16 -1.95 | -0.04 0.00 -0.01 | 0.00 0.00 | -1.39 -1.39", "Zr3 | -1.07 -2.75 -0.58 | 0.04 0.03 0.00 | 0.00 0.02 | 2.70 2.71", "Zr4 | -0.49 0.34 -3.31 | 0.01 0.01 0.06 | 0.00 0.01 | 2.72 2.73"]}, "curves_in_HSE06": {"columns": "x | Q in u½Å | the cell's energy in eV above its own minimum, of N_i(+3) | of N_i(+2). Brackets mark a point that the curve leaves out, as one charge's electrons are changing their state there or before it, and a dash one that wasn't obtained.", "points": ["-1.43 | -2.98 | 2.611 | (6.241)", "-1.07 | -2.22 | 1.411 | 4.760", "-0.71 | -1.49 | 0.612 | 3.275", "-0.36 | -0.75 | 0.151 | 2.048", "0.00 | 0.00 | 0.000 | 1.096", "0.25 | 0.52 | 0.068 | 0.611", "0.50 | 1.04 | 0.265 | 0.270", "0.75 | 1.56 | 0.579 | 0.067", "1.00 | 2.08 | 0.996 | 0.000", "1.36 | 2.83 | 1.747 | 0.137", "1.76 | 3.66 | (2.689) | 0.596", "2.16 | 4.50 | (3.690) | 1.396", "2.60 | 5.40 | – | 2.596"]}, "host_crystal": {"primitive_cell_Å": ["5.1534 0.0000 -0.0098", "0.0000 5.2249 0.0000", "-0.8617 0.0000 5.2606"], "supercell_matrix": [[-1, -2, -1], [1, -2, 1], [-2, 1, 1]], "nearest_image_Å": 12.5, "means_over_directions_in_r²SCAN": {"optical_permittivity": 4.86, "static_permittivity": 20.1, "mean_longitudinal_optical_phonon_meV": 87}, "masses_of_one_band_and_valley_in_HSE06": {"electron": {"density_of_states": 3.1, "harmonic_mean": 1.4}, "hole": {"density_of_states": 3.3, "harmonic_mean": 2.6}}}, "run_times": ["HSE06 relaxation and search for lower electronic states in our DFT code, 3 runs (145 atoms): 23 to 30 s each on one H100.", "HSE06 in our DFT code: both charges' relaxations, the points of both curves, and the searches for lower electronic states (145 atoms): 178 s on one H100.", "HSE06 relaxation of the perfect supercell, and band edges in the primitive cell, in our DFT code (144 atoms): 16 s on one H200.", "HSE06 electron–phonon couplings with the band edges in our DFT code (145 atoms): 126 s on one H100.", "DD-r²SCAN in our DFT code: both charges' relaxations, the points of both curves, and the searches for lower electronic states (145 atoms): 216 s on one H100.", "DD-r²SCAN relaxation of the perfect supercell, and band edges in the primitive cell, in our DFT code (144 atoms): 24 s on one H200.", "HISS in our DFT code: both charges' relaxations, the points of both curves, and the searches for lower electronic states (145 atoms): 231 s on one H100.", "HISS relaxation of the perfect supercell, and band edges in the primitive cell, in our DFT code (144 atoms): 33 s on one H200.", "r²SCAN in our DFT code: both charges' relaxations, the points of both curves, and the searches for lower electronic states (145 atoms): 926 s on 32 vCPUs (AMD EPYC 9755).", "r²SCAN relaxation of the perfect supercell, and band edges in the primitive cell, in our DFT code (144 atoms): 12 s on 32 vCPUs (AMD EPYC)."]}